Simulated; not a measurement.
{"layers_of": "CH3", "formula": "CH3", "series": "Only the coverage changes.", "face": "Ir(100)", "about": "Part of a network of reactions for the thermal atomic layer deposition of Ir on itself. The slab was cut from the crystal at rev-vdW-DF2's lattice (a = 3.859 Å), and is 7.7 Å thick, with its lowest 60% of atoms held. In rev-vdW-DF2 its surface energy is 22% above that of the lowest face that was tried, (111). In rev-vdW-DF2's tests of this slab with Cl, CO and an adatom, a finer k-mesh than the energies' moved an energy of adsorption by up to 0.009 eV (0.5%), a wider cell (where the site was the same) by 0.02 eV (0.9%), and more held layers by 0.06 eV (3.3%), where the percentages are of those energies' mean size. This face is as it was cut. A real clean Ir(100) takes on a denser, nearly hexagonal top layer, which many adsorbates undo, and which wasn't calculated.", "method": "Plane-wave PAW DFT in our DFT code. rev-vdW-DF2 made the structures and vibrations, from starts that learned potentials proposed, and r²SCAN+rVV10, optB88-vdW and RPBE are single points on those structures. optB88-vdW is close kin to rev-vdW-DF2, so their agreement shows little. RPBE has no dispersion, so it binds large fragments too weakly, to the slab and to each other. A star marks what is adsorbed. Energies are electronic, with no zero-point energy unless they say so. PET-MAD ran with D3 dispersion. The slab is Ir80, with its lowest 48 atoms held, in a cell of 1.19 nm² by 25 Å, with a dipole correction. Its k-mesh is 2×2 shifted for structures and 3×3 shifted for energies, which are extrapolated from a Gaussian smearing of 0.2 eV. Each energy had a search for lower electronic states. rev-vdW-DF2's also tested for a magnet, and the other methods have spin only where it found one. Each layer is the lowest that was found with every copy whole and touching the slab, and with no atom of the slab over about 1.8 Å from its site. It has to repeat with the cell, so an order that doesn't fit is missed. Copies may not come within bonding distance, of about 1.25 single bonds, except by metal, Si or B atoms, or as bare P. Nothing here tests a layer against breaking up, or against a compound of the film.", "known_errors": ["Against 9 binding energies of H, O and small molecules on Ru, Rh and Ir, derived from measurements, the mean absolute error was 0.33 eV (29% of the mean size) in rev-vdW-DF2, 0.49 (43%) in r²SCAN+rVV10, 0.33 (29%) in optB88-vdW and 0.29 (25%) in RPBE. In rev-vdW-DF2, all of them were too strong. RPBE's error is mostly that of NH₃ and two alkanes, which it binds too weakly or not at all. In rev-vdW-DF2, 7 differences between them of over 0.2 eV (0.61 on average) were 25% off, and 100% had the right sign. So rev-vdW-DF2 missed our pass mark (0.2 eV and 25%, with differences under 50% off and 85% right in sign). Trends between faces are barely tested. No measured case had a halogen, a precursor or a large ligand, or was on Mo or a compound.", "Against the 7 densest layers seen in vacuum on Ru and Rh, the mean absolute error was 0.10 of a layer (17% of the mean size) in rev-vdW-DF2, 0.14 (23%) in r²SCAN+rVV10, 0.10 (17%) in optB88-vdW and 0.08 (14%) in RPBE. Ours end where one more molecule binds by under 30 kT, partly at assumed temperatures, and Cl's and Br's were 56% and 31% too dense in rev-vdW-DF2, though slow sticking may limit the measured ones. Against 2 measured falls of binding with coverage on Ru, the mean absolute error was 0.18 eV (41% of the mean size) in rev-vdW-DF2, 0.15 (34%) in r²SCAN+rVV10, 0.18 (40%) in optB88-vdW and 0.07 (16%) in RPBE. So rev-vdW-DF2 met our pass mark (20% in the layers, and 0.2 eV and 50% in the falls). No measured case was of a large ligand, or on Mo or a compound.", "For 42 random fragments and faces, a search twice as long from another seed differed by 0.010 eV a copy on average over 216 counts (4% of their mean change with coverage), and 0.24 at worst, where no atom of the slab had moved by over 0.8 Å. Where one had, it was 0.037 eV a copy on average over 69 counts (11% of their mean change with coverage), and 0.23 at worst.", "In 54 random cases with no spin in the narrower cells, VASP's r²SCAN+rVV10 gave the changes in a copy's mean energy with coverage within 0.011 eV of this program's on average (2.4% of their mean size), and 0.05 eV at worst."], "search": "At each count the learned potential PET-MAD began 64 to 96 relaxations, of ordered and random arrangements and of changes to the lowest. Another learned potential also ranked the lowest, with short anneals. DFT relaxed up to 4 of each count, and a lower one may exist.", "reaction": "CH3(g) → CH3*", "how_to_read": "A further copy's energy is the mean for those added since the row before. Structures have z from the clean slab's highest atom, and leave out H. Distances between copies leave out H. Only the last listed copy vibrates, with everything else still, and it needn't be a typical one.", "clean_face_in_rev-vdW-DF2": {"sides_Å": [[10.91, 0.0], [0.0, 10.91]], "repeats_of_its_smallest_cell": 16, "work_function_eV": 5.81, "highest_atoms_Å": "Ir 1.36 1.36 -1.82; Ir 1.36 4.09 -1.82; Ir 1.36 6.82 -1.82; Ir 1.36 9.55 -1.82; Ir 4.09 1.36 -1.82; Ir 4.09 4.09 -1.82; Ir 4.09 6.82 -1.82; Ir 4.09 9.55 -1.82; Ir 6.82 1.36 -1.82; Ir 6.82 4.09 -1.82; Ir 6.82 6.82 -1.82; Ir 6.82 9.55 -1.82; Ir 9.55 1.36 -1.82; Ir 9.55 4.09 -1.82; Ir 9.55 6.82 -1.82; Ir 9.55 9.55 -1.82; Ir 0.00 0.00 0.00; Ir 0.00 2.73 0.00; Ir 0.00 5.46 0.00; Ir 0.00 8.19 0.00; Ir 2.73 0.00 0.00; Ir 2.73 2.73 0.00; Ir 2.73 5.46 0.00; Ir 2.73 8.19 0.00; Ir 5.46 0.00 0.00; Ir 5.46 2.73 0.00; Ir 5.46 5.46 0.00; Ir 5.46 8.19 0.00; Ir 8.19 0.00 0.00; Ir 8.19 2.73 0.00; Ir 8.18 5.46 0.00; Ir 8.19 8.19 0.00"}, "layers": [{"copies": 1, "per_nm²": 0.8, "each_further_copy_eV": {"rev-vdW-DF2": -2.37, "r²SCAN+rVV10": -2.32, "optB88-vdW": -2.33, "RPBE": -1.84, "range": "0.53 eV, 24% of their mean size (0.05 eV without RPBE)", "signs": "agree"}, "in_rev-vdW-DF2": {"copies_by_their_bonds": {"C to 1 Ir": 1}, "bonds_to_the_slab_Å": {"C–Ir": "2.11"}, "mean_bader_charge_e": -0.09, "work_function_eV": 5.61, "largest_move_of_a_slab_atom_Å": 0.07, "the_last_copy's_wavenumbers_cm-1": "62 103 104 479 715 716 1162 1372 1376 2929 3021 3026", "structure_Å": "C 0.00 8.18 2.18"}}, {"copies": 4, "per_nm²": 3.4, "each_further_copy_eV": {"rev-vdW-DF2": -2.4, "r²SCAN+rVV10": -2.36, "optB88-vdW": -2.37, "RPBE": -1.84, "range": "0.56 eV, 25% of their mean size (0.04 eV without RPBE)", "signs": "agree"}, "mean_of_all_copies_eV": {"rev-vdW-DF2": -2.39, "r²SCAN+rVV10": -2.35, "optB88-vdW": -2.36, "RPBE": -1.84}, "in_rev-vdW-DF2": {"copies_by_their_bonds": {"C to 1 Ir": 4}, "bonds_to_the_slab_Å": {"C–Ir": "2.11"}, "to_the_nearest_other_copy_Å": "3.86", "mean_bader_charge_e": -0.11, "work_function_eV": 5.2, "largest_move_of_a_slab_atom_Å": 0.07, "the_last_copy's_wavenumbers_cm-1": "90 109 154 484 714 715 1159 1379 1380 2928 3016 3021", "structure_Å": "C 10.89 -0.02 2.18; C 5.44 5.44 2.18; C 8.21 2.75 2.18; C 2.75 8.21 2.18"}}, {"copies": 6, "per_nm²": 5.0, "each_further_copy_eV": {"rev-vdW-DF2": -2.42, "r²SCAN+rVV10": -2.36, "optB88-vdW": -2.39, "RPBE": -1.82, "range": "0.60 eV, 27% of their mean size (0.06 eV without RPBE)", "signs": "agree"}, "mean_of_all_copies_eV": {"rev-vdW-DF2": -2.4, "r²SCAN+rVV10": -2.35, "optB88-vdW": -2.37, "RPBE": -1.83}, "in_rev-vdW-DF2": {"copies_by_their_bonds": {"C to 1 Ir": 6}, "bonds_to_the_slab_Å": {"C–Ir": "2.11"}, "to_the_nearest_other_copy_Å": "3.84 to 3.86", "mean_bader_charge_e": -0.13, "work_function_eV": 5.02, "largest_move_of_a_slab_atom_Å": 0.07, "the_last_copy's_wavenumbers_cm-1": "104 128 168 486 711 717 1157 1382 1386 2924 3008 3021", "structure_Å": "C 2.74 8.18 2.18; C 5.46 5.46 2.18; C 0.00 -0.03 2.18; C 10.90 5.48 2.18; C 2.73 2.72 2.18; C 8.19 2.74 2.18"}}, {"copies": 8, "per_nm²": 6.7, "each_further_copy_eV": {"rev-vdW-DF2": -2.46, "r²SCAN+rVV10": -2.4, "optB88-vdW": -2.43, "RPBE": -1.82, "range": "0.64 eV, 28% of their mean size (0.06 eV without RPBE)", "signs": "agree"}, "mean_of_all_copies_eV": {"rev-vdW-DF2": -2.42, "r²SCAN+rVV10": -2.36, "optB88-vdW": -2.38, "RPBE": -1.83}, "in_rev-vdW-DF2": {"copies_by_their_bonds": {"C to 1 Ir": 8}, "bonds_to_the_slab_Å": {"C–Ir": "2.11"}, "to_the_nearest_other_copy_Å": "3.86", "mean_bader_charge_e": -0.14, "work_function_eV": 4.9, "largest_move_of_a_slab_atom_Å": 0.07, "the_last_copy's_wavenumbers_cm-1": "111 142 166 486 714 715 1155 1384 1385 2923 3006 3021", "structure_Å": "C 8.21 0.02 2.17; C 2.71 10.89 2.17; C 8.17 5.44 2.17; C 2.75 5.48 2.17; C 10.94 2.75 2.17; C 5.44 2.71 2.17; C 5.48 8.21 2.17; C 10.89 8.17 2.17"}}, {"copies": 10, "per_nm²": 8.4, "each_further_copy_eV": {"rev-vdW-DF2": -1.73, "r²SCAN+rVV10": -1.71, "optB88-vdW": -1.67, "RPBE": -0.8, "range": "0.93 eV, 63% of their mean size (0.06 eV without RPBE)", "signs": "agree"}, "mean_of_all_copies_eV": {"rev-vdW-DF2": -2.28, "r²SCAN+rVV10": -2.23, "optB88-vdW": -2.24, "RPBE": -1.62}, "in_rev-vdW-DF2": {"copies_by_their_bonds": {"C to 1 Ir": 10}, "bonds_to_the_slab_Å": {"C–Ir": "2.10 to 2.12"}, "to_the_nearest_other_copy_Å": "3.10 to 3.42", "mean_bader_charge_e": -0.14, "work_function_eV": 4.79, "largest_move_of_a_slab_atom_Å": 0.11, "the_last_copy's_wavenumbers_cm-1": "188 279 376 484 695 727 1153 1393 1416 3010 3094 3122", "structure_Å": "C 4.96 8.07 2.12; C 11.22 7.56 2.08; C 0.02 3.05 2.15; C 5.30 2.86 2.15; C 3.23 11.03 2.12; C 8.17 5.13 2.15; C 2.88 5.32 2.15; C 7.88 0.62 2.08; C 8.04 8.43 2.19; C 0.15 -0.25 2.19"}}, {"copies": 12, "per_nm²": 10.1, "each_further_copy_eV": {"rev-vdW-DF2": -1.42, "r²SCAN+rVV10": -1.48, "optB88-vdW": -1.23, "RPBE": -0.35, "range": "1.13 eV, 101% of their mean size (0.25 eV without RPBE)", "signs": "agree"}, "mean_of_all_copies_eV": {"rev-vdW-DF2": -2.13, "r²SCAN+rVV10": -2.11, "optB88-vdW": -2.07, "RPBE": -1.41}, "in_rev-vdW-DF2": {"copies_by_their_bonds": {"C to 1 Ir": 8, "C to 2 Ir; H to 1 Ir": 4}, "bonds_to_the_slab_Å": {"C–Ir": "2.09 to 2.44", "H–Ir": "1.90"}, "to_the_nearest_other_copy_Å": "2.97 to 3.09", "mean_bader_charge_e": -0.16, "work_function_eV": 4.49, "largest_move_of_a_slab_atom_Å": 0.08, "the_last_copy_is_bonded": "C to 1 Ir", "the_last_copy's_wavenumbers_cm-1": "269 317 362 479 696 725 1152 1413 1424 2999 3086 3118", "structure_Å": "C 2.75 0.18 2.18; C 5.40 2.30 2.14; C 8.24 3.15 2.14; C 10.97 1.64 1.80; C 8.13 7.10 1.80; C 10.89 5.28 2.18; C 2.67 3.81 1.80; C 5.43 5.64 2.18; C 5.52 9.27 1.80; C 8.21 10.73 2.18; C -0.06 8.61 2.14; C 2.79 7.76 2.14"}}, {"copies": 13, "per_nm²": 10.9, "each_further_copy_eV": {"rev-vdW-DF2": 0.42, "r²SCAN+rVV10": 0.55, "optB88-vdW": 0.45, "RPBE": 1.37, "range": "0.95 eV, 136% of their mean size (0.13 eV without RPBE)", "signs": "agree"}, "mean_of_all_copies_eV": {"rev-vdW-DF2": -1.94, "r²SCAN+rVV10": -1.9, "optB88-vdW": -1.88, "RPBE": -1.2}, "in_rev-vdW-DF2": {"copies_by_their_bonds": {"C to 1 Ir": 11, "C to 2 Ir; H to 1 Ir": 2}, "bonds_to_the_slab_Å": {"C–Ir": "2.09 to 2.35", "H–Ir": "1.86"}, "to_the_nearest_other_copy_Å": "2.56 to 3.25", "mean_bader_charge_e": -0.15, "work_function_eV": 4.57, "largest_move_of_a_slab_atom_Å": 0.15, "the_last_copy_is_bonded": "C to 1 Ir", "the_last_copy's_wavenumbers_cm-1": "305 372 480 560 703 708 1147 1405 1439 3017 3154 3185", "structure_Å": "C 10.58 2.72 2.12; C 5.81 2.72 2.12; C 2.72 8.37 2.15; C 0.08 5.87 2.13; C 5.37 5.88 2.13; C 8.19 0.54 2.11; C 9.47 8.38 1.80; C 6.91 8.39 1.80; C 8.18 5.13 2.13; C 2.74 2.03 2.04; C 5.05 10.64 2.13; C 0.41 10.65 2.13; C 2.73 4.97 2.13"}}, {"copies": 14, "per_nm²": 11.8, "each_further_copy_eV": {"rev-vdW-DF2": 0.81, "r²SCAN+rVV10": 0.86, "optB88-vdW": 0.96, "RPBE": 1.86, "range": "1.05 eV, 94% of their mean size (0.15 eV without RPBE)", "signs": "agree"}, "mean_of_all_copies_eV": {"rev-vdW-DF2": -1.74, "r²SCAN+rVV10": -1.71, "optB88-vdW": -1.68, "RPBE": -0.98}, "in_rev-vdW-DF2": {"copies_by_their_bonds": {"C to 1 Ir": 12, "C to 2 Ir; H to 1 Ir": 2}, "bonds_to_the_slab_Å": {"C–Ir": "2.08 to 2.34", "H–Ir": "1.83 to 1.84"}, "to_the_nearest_other_copy_Å": "2.68 to 2.98", "mean_bader_charge_e": -0.14, "work_function_eV": 4.56, "largest_move_of_a_slab_atom_Å": 0.08, "the_last_copy_is_bonded": "C to 1 Ir", "the_last_copy's_wavenumbers_cm-1": "389 426 496 613 675 740 1135 1439 1467 3081 3186 3226", "structure_Å": "C 5.48 3.20 2.12; C 0.43 5.69 2.12; C 3.92 5.65 1.68; C 10.81 3.07 2.12; C 8.16 10.44 2.12; C 2.30 7.95 2.12; C 5.49 0.22 2.13; C 2.67 2.63 2.14; C 0.06 0.10 2.14; C 2.83 10.57 2.12; C 7.94 5.65 2.15; C 5.70 7.99 2.15; C 9.72 7.99 1.69; C 8.15 2.50 2.13"}}, {"copies": 15, "per_nm²": 12.6, "each_further_copy_eV": {"rev-vdW-DF2": 2.48, "r²SCAN+rVV10": 2.62, "optB88-vdW": 2.53, "RPBE": 3.47, "range": "0.99 eV, 36% of their mean size (0.14 eV without RPBE)", "signs": "agree"}, "mean_of_all_copies_eV": {"rev-vdW-DF2": -1.46, "r²SCAN+rVV10": -1.42, "optB88-vdW": -1.39, "RPBE": -0.68}, "in_rev-vdW-DF2": {"copies_by_their_bonds": {"C to 1 Ir": 15}, "bonds_to_the_slab_Å": {"C–Ir": "2.05 to 2.12"}, "to_the_nearest_other_copy_Å": "2.56 to 2.85", "mean_bader_charge_e": -0.13, "work_function_eV": 4.58, "largest_move_of_a_slab_atom_Å": 0.1, "the_last_copy's_wavenumbers_cm-1": "402 429 523 564 673 720 1162 1418 1450 3117 3200 3278", "structure_Å": "C 8.23 3.12 2.14; C 8.11 0.02 2.16; C 2.76 0.26 2.11; C 8.15 5.98 2.14; C 3.00 5.86 2.12; C 2.34 8.36 2.04; C 5.97 7.87 2.01; C 10.89 2.47 2.10; C -0.03 10.56 2.14; C 0.22 5.36 2.10; C 10.11 8.03 1.92; C 2.70 3.04 2.13; C 5.28 10.38 2.09; C 5.42 5.02 1.98; C 5.58 2.26 2.08"}}, {"copies": 16, "per_nm²": 13.4, "each_further_copy_eV": {"rev-vdW-DF2": 1.77, "r²SCAN+rVV10": 1.86, "optB88-vdW": 1.95, "RPBE": 2.83, "range": "1.06 eV, 50% of their mean size (0.18 eV without RPBE)", "signs": "agree"}, "mean_of_all_copies_eV": {"rev-vdW-DF2": -1.26, "r²SCAN+rVV10": -1.21, "optB88-vdW": -1.19, "RPBE": -0.46}, "in_rev-vdW-DF2": {"copies_by_their_bonds": {"C to 1 Ir": 16}, "bonds_to_the_slab_Å": {"C–Ir": "2.07"}, "to_the_nearest_other_copy_Å": "2.64", "mean_bader_charge_e": -0.13, "work_function_eV": 4.48, "largest_move_of_a_slab_atom_Å": 0.05, "the_last_copy's_wavenumbers_cm-1": "432 460 543 597 657 753 1162 1450 1459 3133 3218 3303", "structure_Å": "C 8.27 3.09 2.08; C 8.09 0.36 2.08; C 2.64 0.36 2.08; C 8.09 5.82 2.08; C 2.64 5.82 2.08; C 2.82 8.54 2.08; C 8.27 8.54 2.08; C 5.37 7.84 2.08; C 10.82 2.39 2.08; C 0.09 10.57 2.08; C 0.09 5.11 2.08; C 10.82 7.84 2.08; C 2.82 3.09 2.08; C 5.55 10.57 2.08; C 5.55 5.11 2.08; C 5.37 2.38 2.08"}}], "denser_layers": "The search stopped once further copies bound over 3.5 eV more weakly than a lone one on PET-MAD. Beyond 12 in the cell further copies are unbound against CH3(g) in every method, so those rows are forced packings. A real layer may saturate well before that.", "unevenness": "In rev-vdW-DF2 these counts lie above patches of a thinner and a denser layer: 15 (0.35 eV a cell). Either the copies gather into islands, or the cell or the search missed a lower arrangement.", "lower_structures": ["In rev-vdW-DF2, with 15 in the cell, a start in which a copy broke up ended 0.17 eV a cell lower, so that layer is at best metastable.", "In rev-vdW-DF2, with 16 in the cell, a start in which a copy broke up ended 2.44 eV a cell lower, so that layer is at best metastable."], "whether_the_methods_agree_on_further_copies": {"margin_eV": 0.05, "on_each_member's_sign": {"agree": 10, "disagree": 0}, "on_each_pair's_order": {"agree": 39, "disagree": 0, "too_close_to_tell": 6}}, "run_times": ["a search for a fragment's layers with the learned potential PET-MAD (144 atoms): 3,229 s on 16 vCPUs (Intel Xeon).", "anneals by molecular dynamics, and relaxations with a learned potential, and not DFT, 10 runs (84 to 144 atoms): 92 to 180 s each on one shared H100.", "relaxations with a learned potential, and not DFT, 10 runs (84 to 144 atoms): 1 to 3 s each on one shared H100.", "rev-vdW-DF2 relaxation of a slab in our DFT code, 40 runs (80 to 144 atoms): 58 to 835 s each on 16 vCPUs (AMD EPYC, Intel Xeon).", "rev-vdW-DF2 single point on a slab in our DFT code, with a search for lower electronic states, 12 runs (80 to 144 atoms): 29 to 1,455 s each on 16 vCPUs (AMD EPYC, Intel Xeon).", "r²SCAN+rVV10 single point on a slab in our DFT code, with a search for lower electronic states, 11 runs (80 to 144 atoms): 193 to 639 s each on 16 vCPUs (AMD EPYC, Intel Xeon).", "optB88-vdW single point on a slab in our DFT code, with a search for lower electronic states, 11 runs (80 to 144 atoms): 49 to 181 s each on 16 vCPUs (AMD EPYC, Intel Xeon).", "RPBE single point on a slab in our DFT code, with a search for lower electronic states, 11 runs (80 to 144 atoms): 56 to 219 s each on 16 vCPUs (AMD EPYC, Intel Xeon).", "rev-vdW-DF2 force constants of an adsorbate by finite differences in our DFT code, 10 runs (84 to 144 atoms): 488 to 1,935 s each on 16 vCPUs (AMD EPYC, Intel Xeon)."]}